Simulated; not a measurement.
{"step": "Me-amd* → CH3NC(CH3)NCH2* + H*", "abbreviations": {"Me-amd": "N,N'-dimethylacetamidinate, C4H9N2"}, "face": "Al₃Sc(111)", "about": "Part of a network of reactions for the thermal atomic layer deposition of Al3Sc on itself. The slab was cut from the crystal at rev-vdW-DF2's lattice (a = 4.094 Å), and is 7.3 Å thick, with its lowest 50% of atoms held and Al and Sc outermost. In rev-vdW-DF2 it had the lowest surface energy of 9 endings of 5 low-index faces that aren't polar, each in its smallest cell, at chemical potentials midway between those of the film's equilibria with its two neighbouring solids. In rev-vdW-DF2's tests of this slab with Cl, CO and an adatom, a finer k-mesh than the energies' moved an energy of adsorption by up to 0.03 eV (2.3%), a wider cell (where the site was the same) by 0.04 eV (2.8%), and more held layers by 0.11 eV (7.6%), where the percentages are of those energies' mean size.", "method": "Plane-wave PAW DFT in our DFT code. rev-vdW-DF2 made the structures and vibrations, from starts that learned potentials proposed, and r²SCAN+rVV10, optB88-vdW and RPBE are single points on those structures. optB88-vdW is close kin to rev-vdW-DF2, so their agreement shows little, and RPBE has no dispersion, so it binds large fragments too weakly. A star marks what is adsorbed. Each fragment is alone in its cell on a clean face, where a film that grows is crowded and rough. Energies are electronic, with no zero-point energy unless they say so. The slab is Al48Sc16, with its lowest 32 atoms held, in a cell of 1.16 nm² by 25 Å, with a dipole correction. Its k-mesh is 2×2 shifted for structures and 3×3 shifted for energies, which are extrapolated from a Gaussian smearing of 0.2 eV. Each energy had a search for lower electronic states. rev-vdW-DF2's also tested for a magnet, and the other methods have spin only where it found one. Wavenumbers are with the slab held still, so by the reduced mass the stretch of a bond to one of its atoms is too low, by up to about half where that atom is much the lighter. Reactants and products are each at their lowest found, and apart, from runs that aren't among those timed here. Atoms count as bonded within 1.22 times the sum of their covalent radii plus 0.1 Å, and hollows of different stacking aren't told apart.", "search": "The learned potential PET-MAD began 18 scans and 40 guesses with the bonds half made, and refined the lowest, which it also tried at 24 other places. Another learned potential climbed from 32 copies of the lowest tops. DFT tried 3 of the lowest paths, and a lower one may exist. Moves between sites and conformers are taken to be faster than the step. One calculator jumped between all these structures, which is the likely cause of any warning on its trajectory's energy.", "known_errors": ["Against 15 barriers of small molecules on Ru, Rh, Ir and NiAl, derived from measurements (three are those of functionals that match molecular beams, one of them RPBE), the mean absolute error was 0.41 eV (46% of the mean size) in rev-vdW-DF2, 0.50 (55%) in r²SCAN+rVV10, 0.35 (39%) in optB88-vdW and 0.16 (18%) in RPBE. On average rev-vdW-DF2 put the 7 from the gas 0.56 eV (77%) too low, the 5 splittings on the surface 0.29 eV (31%) too low and the 3 recombinations 0.28 eV (22%) too high. In rev-vdW-DF2, 29 differences between them of over 0.2 eV (0.87 on average) were 58% off, and 86% had the right sign. So rev-vdW-DF2 missed our pass mark (0.2 eV and 25%, with differences under 50% off and 85% right in sign). RPBE met it. Trends between faces are barely tested. No measured case had a halogen, a precursor or a large ligand, or was on Mo or a silicide.", "A random 162 steps were searched again on PET-MAD alone, about three times as hard and from another seed. In rev-vdW-DF2 its top was over 0.1 eV lower (about 14% of a typical barrier) in 24, and that much higher in 11. Only 10 of the lower ones were converged saddles that lead to the products, and those were at most 0.5 eV lower.", "As a test of the program alone, VASP made r²SCAN+rVV10 single points on the same structures for 1099 steps of smaller fragments without spin. Its barriers differed from our DFT code's by a mean 0.004 eV (0.6% of their mean size), and by at most 0.03."], "outcome": "The top is a saddle that was converged on DFT's forces, with a negative curvature along its mode. DFT relaxations from its two sides gave the structures before and after it. Those could stop at 0.05 eV/Å, so either may be a shelf and no true minimum.", "top_above_the_reactants_eV": {"rev-vdW-DF2": 1.02, "r²SCAN+rVV10": 1.08, "optB88-vdW": 1.05, "RPBE": 1.16, "range": "0.14 eV, 13% of their mean size (0.06 eV without RPBE)"}, "reaction_energy_eV": {"rev-vdW-DF2": -0.08, "r²SCAN+rVV10": -0.15, "optB88-vdW": -0.05, "RPBE": -0.25, "range": "0.20 eV, 151% of their mean size (0.10 eV without RPBE)", "signs": "agree"}, "rates": {"about": "By transition-state theory, at kT/h over the highest in free energy of the top and the two sides, with no tunnelling, diffusion or count of equivalent paths. Where two fragments meet, a constant is per site, and is to be multiplied by both coverages. The adsorbate's atoms vibrate harmonically on a rigid slab, with imaginary modes and those under 50 cm⁻¹ raised to that, which understates the entropy of what is loosely bound.", "°C": [200, 300, 400], "forward": {"rev-vdW-DF2_zero_point_change_to_the_top_eV": -0.19, "rev-vdW-DF2_prefactor_over_the_top_at_300_°C_per_s": "2.8e+12", "log10_rate_constant_per_s": {"rev-vdW-DF2": [3.5, 5.1, 6.3], "r²SCAN+rVV10": [2.8, 4.6, 5.8], "optB88-vdW": [3.2, 4.8, 6.0], "RPBE": [2.0, 3.9, 5.2], "range": [1.5, 1.2, 1.1], "range_without_RPBE": [0.7, 0.5, 0.5]}}, "backward": {"rev-vdW-DF2_zero_point_change_to_the_top_eV": -0.06, "rev-vdW-DF2_prefactor_over_the_top_at_300_°C_per_s": "9.5e+11", "log10_rate_constant_per_s": {"rev-vdW-DF2": [0.9, 2.8, 4.2], "r²SCAN+rVV10": [-0.6, 1.7, 3.2], "optB88-vdW": [0.8, 2.8, 4.2], "RPBE": [-2.4, 0.1, 1.9], "range": [3.3, 2.7, 2.3], "range_without_RPBE": [1.5, 1.1, 1.0]}}}, "in_rev-vdW-DF2": {"apart": {"Me-amd*": "N to 1 Al and 1 Sc (×2); C to 1 Al and 1 Sc", "CH3NC(CH3)NCH2*": "C to 1 Al and 1 Sc; N to 1 Al and 1 Sc; N to 1 Al", "H*": "H to 2 Al and 1 Sc"}, "along_the_path": {"before": {"eV_against_the_top_on_the_structures_mesh": -1.03, "parting_C12–H13_Å": 1.1, "bonded": "N to 1 Al and 1 Sc (×2); C to 1 Al and 1 Sc"}, "top": {"eV_against_the_top_on_the_structures_mesh": 0.0, "parting_C12–H13_Å": 1.93, "bonded": "N to 1 Al and 1 Sc (×2); C to 1 Al and 1 Sc; C to 1 Sc; H to 1 Al and 1 Sc"}, "after": {"eV_against_the_top_on_the_structures_mesh": -0.54, "parting_C12–H13_Å": 3.03, "bonded": "N to 1 Al and 1 Sc (×2); C to 1 Al and 1 Sc (×2); H to 2 Al and 1 Sc"}}, "at_the_top": {"bonds_to_the_slab_Å": {"N5–Al(s)": [1.96], "N5–Sc(s)": [2.25], "C6–Al(s)": [2.07], "C6–Sc(s)": [2.56], "N11–Al(s)": [2.0], "N11–Sc(s)": [2.27], "C12–Sc(s)": [2.52], "H13–Al(s)": [1.87], "H13–Sc(s)": [1.97]}, "own_bonds_Å": {"C1–N5": 1.48, "N5–C6": 1.5, "C6–C7": 1.52, "C6–N11": 1.53, "N11–C12": 1.36}, "bader_charge_e": -2.66, "bader_charges_e": {"C1": 0.3, "N5": -1.37, "C6": -0.06, "C7": 0.02, "N11": -1.37, "C12": 0.33}, "work_function_eV": {"clean": 4.43, "with_it": 3.81}, "d_band_centre_of_the_bonded_atoms_when_clean_eV": 1.95, "largest_move_of_a_slab_atom_Å": 0.3, "wavenumbers_cm-1": "399i 87 127 155 183 209 253 273 277 292 309 346 406 467 504 557 685 716 750 755 933 987 1018 1052 1055 1090 1130 1160 1204 1224 1340 1397 1415 1425 1429 1443 1449 2901 2907 2960 2963 2978 3004 3006 3121", "structure_Å": "C1 0.00 0.00 2.67; H2 -0.53 0.92 2.36; H3 -0.68 -0.56 3.33; H4 0.87 0.32 3.26; N5 0.34 -0.77 1.46; C6 0.93 -2.14 1.60; C7 0.54 -2.86 2.88; H8 0.88 -2.33 3.78; H9 -0.56 -2.97 2.93; H10 0.98 -3.87 2.88; N11 2.46 -2.07 1.51; C12 3.05 -1.04 2.17; H13 3.05 0.62 1.18; H14 4.14 -1.05 2.24; H15 2.52 -0.54 2.98; Sc(s) 1.98 -0.49 -0.05; Al(s) -1.01 -0.60 0.04; Al(s) 0.38 -3.21 -0.08; Al(s) 3.42 -3.08 0.08; Al(s) 3.37 2.02 -0.02"}}, "run_times": ["a search for a fragment's poses with the learned potential PET-MAD (79 atoms): 787 s on 16 vCPUs (AMD EPYC).", "a search for a step's saddles with the learned potential PET-MAD (79 atoms): 1,317 s on 16 vCPUs (Intel Xeon).", "rev-vdW-DF2 search for a saddle and its ends in our DFT code, with the learned potential PET-MAD choosing the steps (79 atoms): 896 s on 16 vCPUs (AMD EPYC).", "rev-vdW-DF2 relaxation of a slab in our DFT code (64 atoms): 17 s on 16 vCPUs (AMD EPYC).", "rev-vdW-DF2 single point on a slab in our DFT code, with a search for lower electronic states, 3 runs (64 to 79 atoms): 14 to 317 s each on 16 vCPUs (AMD EPYC).", "r²SCAN+rVV10 single point on a slab in our DFT code, with a search for lower electronic states, 2 runs (64 to 79 atoms): 59 to 105 s each on 16 vCPUs (AMD EPYC).", "optB88-vdW single point on a slab in our DFT code, with a search for lower electronic states, 2 runs (64 to 79 atoms): 23 to 52 s each on 16 vCPUs (AMD EPYC).", "RPBE single point on a slab in our DFT code, with a search for lower electronic states, 2 runs (64 to 79 atoms): 12 to 37 s each on 16 vCPUs (AMD EPYC).", "searches for saddles and their ends with a learned potential, and not DFT (79 atoms): 11 s on one shared H100.", "rev-vdW-DF2 force constants of an adsorbate by finite differences in our DFT code, 3 runs (79 atoms): 290 to 457 s each on 16 vCPUs (AMD EPYC)."]}